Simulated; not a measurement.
{"formula": "LiNdP4O12", "space_group": "C2/c", "property": "band gap", "method": {"name": "HSE06, without phonons or spin–orbit coupling", "program": "our DFT code"}, "notes": ["Real 4f levels can lie within the gap, and absorb light below it.", "Coordinates of k are in the reciprocal axes of the conventional cell.", "The remaining notes are on the crystal's structure and ground state.", "Nd is calculated as trivalent, with its 4f electrons held in the core, so their moment and levels are left out. Its PAW file is pslibrary's, regenerated with an added f projector that was set by agreement with VASP."], "caution": "The crystal's structure or ground state is in some doubt; see the notes after the results.", "structure": {"cell": {"a": 16.485, "b": 7.066, "c": 9.796, "beta": 126.36}, "sites": [["Li", "4e", 0, 0.2023, 0.25], ["Nd", "4e", 0, 0.7003, 0.25], ["P", "8f", 0.1384, 0.0574, 0.1643], ["P", "8f", 0.1486, 0.3423, 0.5966], ["O", "8f", 0.0655, 0.006, 0.2024], ["O", "8f", 0.0738, 0.4024, 0.4168], ["O", "8f", 0.1144, 0.2207, 0.0502], ["O", "8f", 0.1305, 0.3861, 0.7248], ["O", "8f", 0.1599, 0.1179, 0.5879], ["O", "8f", 0.2438, 0.0864, 0.3454]], "relaxed_in": "r²SCAN", "starting_structure": "a measured one from the Crystallography Open Database"}, "values": {"band_gap_eV": 8.12, "gap_type": "direct", "valence_top_at": "Γ", "conduction_bottom_at": "Γ", "least_direct_gap_eV": 8.12}, "ground_state": {"method": "r²SCAN", "program": "our DFT code", "energy_above_hull_meV_per_atom": 0, "band_gap_eV": 6.94, "magnetic_order_without_4f_moments": "none"}, "notes_on_the_results": {"notes": ["The valence bands are as high at a point near k = (0, 0.22, 0), to within 0.01 eV.", "The remaining notes are on the crystal's structure and ground state.", "Learned potentials relaxed some other structures of this formula and put them higher, and DFT didn't calculate them, so one may still be lower."], "on_the_method": {"known_error": "In our tests on 19 crystals other than halides to which it gave over 6 eV, HSE06 missed the measured gap, mostly an edge of absorption, by 0.65 eV on average, and was usually too narrow."}}, "run_times": {"this_property": ["Our DFT code, HSE06 single point with band energies (36 atoms, 16 k-points, bands at 5 k-points): 3.5 min on 16 vCPUs (AMD EPYC)."]}}